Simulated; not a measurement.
{"fragment": "Pt(CH2)(CH3)2Cp", "formula": "PtC8H13", "abbreviations": {"Cp": "cyclopentadienyl, C5H5"}, "face": "Pt(111)", "about": "Part of a network of reactions for the thermal atomic layer deposition of Pt on itself. The slab was cut from the crystal at rev-vdW-DF2's lattice (a = 3.954 Å), and is 6.8 Å thick, with its lowest 50% of atoms held. In rev-vdW-DF2's tests of this slab with Cl, CO and an adatom, a finer k-mesh than the energies' moved an energy of adsorption by up to 0.02 eV (1.5%), a wider cell (where the site was the same) by 0.03 eV (1.7%), and more held layers by 0.04 eV (2.7%), where the percentages are of those energies' mean size.", "method": "Plane-wave PAW DFT. rev-vdW-DF2 made the structures and vibrations, from starts that learned potentials proposed, and r²SCAN+rVV10, optB88-vdW and RPBE are single points on those structures. optB88-vdW is close kin to rev-vdW-DF2, so their agreement shows little, and RPBE has no dispersion, so it binds large fragments too weakly. A star marks what is adsorbed. Each fragment is alone in its cell on a clean face, where a film that grows is crowded and rough. Energies are electronic, with no zero-point energy unless they say so. The slab is Pt76, with its lowest 38 atoms held, in a cell of 1.29 nm² by 25 Å, with a dipole correction. Its k-mesh is 2×2 shifted for structures and 3×3 shifted for energies, which are extrapolated from a Gaussian smearing of 0.2 eV. Each energy had a search for lower electronic states. rev-vdW-DF2's also tested for a magnet, and the other methods have spin only where it found one. Free molecules and solids were relaxed in rev-vdW-DF2 too, in cells and meshes of their own, and each method has one cutoff for them and the slab. Atoms count as bonded within 1.22 times the sum of their covalent radii plus 0.1 Å, and hollows of different stacking aren't told apart. Wavenumbers are with the slab held still, so by the reduced mass the stretch of a bond to one of its atoms is too low, by up to about half where that atom is much the lighter.", "search": "The learned potential PET-MAD relaxed 112 starts, which were made by docking it at random sites. It then tried 96 changes to the lowest. Another learned potential relaxed 144 more starts. DFT relaxed 4 of the proposed structures.", "known_errors": ["Against 9 binding energies of H, O and small molecules on Ru, Rh and Ir, derived from measurements, the mean absolute error was 0.33 eV (29% of the mean size) in rev-vdW-DF2, 0.49 (43%) in r²SCAN+rVV10, 0.33 (29%) in optB88-vdW and 0.29 (25%) in RPBE. In rev-vdW-DF2, all of them were too strong. RPBE's error is mostly that of NH₃ and two alkanes, which it binds too weakly or not at all. In rev-vdW-DF2, 7 differences between them of over 0.2 eV (0.61 on average) were 25% off, and 100% had the right sign. So rev-vdW-DF2 missed our pass mark (0.2 eV and 25%, with differences under 50% off and 85% right in sign). Trends between faces are barely tested. No measured case had a halogen, a precursor or a large ligand, or was on Mo or a compound.", "In all 26 whole reactions that were checked against tabulated enthalpies (of metal halides, carbonyls and RuO₄), all four methods put the way from the gaseous precursor to the film too far uphill, by a mean 1.6 to 1.9 eV a molecule (47% to 57% of the mean size). Their spread doesn't show this error, and how it's shared among the steps is unknown.", "A random 75 early fragments were searched again, about three times as hard and from another seed. In rev-vdW-DF2 that found a state over 0.1 eV lower (3% of a mean formation energy) in 6 of them, by at most 0.8 eV. The larger ones among them had had about 50 to 65 starts on PET-MAD, where later ones have 112."], "first_starts_that_became_something_else_on_PET-MAD": {"Pt(CH3)2(Cp)* + CH2*": 10, "Pt(CH2)(CH3)(Cp)* + CH3*": 8, "Pt(C2H5)(CH3)(Cp)*": 7, "Pt(cyclo[CCHCHCHCH])(C2H5)(CH3)* + H*": 2, "others": 3}, "formation_energy_eV": {"reaction": "Pt(solid) + 8 CH4(g) → Pt(CH2)(CH3)2(Cp)* + 9.5 H2(g)", "rev-vdW-DF2": 6.89, "r²SCAN+rVV10": 7.27, "optB88-vdW": 6.93, "RPBE": 10.05, "range": "3.16 eV, 41% of their mean size (0.38 eV without RPBE)", "signs": "agree"}, "in_rev-vdW-DF2": {"bonded": "Pt to 3 Pt; C to 1 Pt (×5)", "bonds_to_the_slab_Å": {"Pt1–Pt(s)": [2.59, 2.8, 2.82], "C2–Pt(s)": [2.03], "C13–Pt(s)": [2.11], "C15–Pt(s)": [2.12], "C17–Pt(s)": [2.19], "C19–Pt(s)": [2.24]}, "own_bonds_Å": {"Pt1–C2": 2.07, "Pt1–C5": 2.09, "Pt1–C9": 2.1, "C13–C15": 1.52, "C15–C17": 1.48, "C17–C19": 1.43, "Pt1–C21": 2.29, "C13–C21": 1.51, "C19–C21": 1.49}, "bader_charge_e": 0.22, "bader_charges_e": {"Pt1": 0.39, "C2": -0.17, "C5": -0.08, "C9": -0.08, "C13": -0.04, "C15": -0.05, "C17": -0.06, "C19": -0.04, "C21": -0.08}, "work_function_eV": {"clean": 5.95, "with_it": 4.73}, "d_band_centre_of_the_bonded_atoms_when_clean_eV": -2.18, "largest_move_of_a_slab_atom_Å": 0.23, "wavenumbers_cm-1": "50 70 75 89 98 120 123 169 175 197 213 228 254 302 388 424 450 507 516 572 583 614 725 735 740 788 802 804 818 831 836 845 863 899 920 952 962 971 997 1004 1044 1172 1187 1208 1217 1223 1309 1329 1345 1396 1398 1415 1419 2929 2934 2943 2944 2982 3023 3027 3028 3037 3045 3051 3062 3092", "poses_and_their_eV_above_it_on_the_structures_mesh": [["Pt to 3 Pt; C to 1 Pt (×5)", 0.0], ["Pt to 3 Pt; C to 1 Pt (×5)", 0.26]], "structure_Å": "Pt1 0.00 0.00 2.18; C2 -1.39 -1.53 2.21; H3 -2.40 -1.22 2.49; H4 -1.06 -2.43 2.75; C5 1.01 -1.09 3.65; H6 1.55 -1.87 3.09; H7 1.70 -0.45 4.20; H8 0.30 -1.56 4.35; C9 -1.07 0.92 3.74; H10 -1.20 1.96 3.41; H11 -0.50 0.88 4.68; H12 -2.04 0.44 3.87; C13 1.32 3.03 2.14; H14 0.53 3.62 2.61; C15 2.68 3.70 2.06; H16 2.84 4.59 2.69; C17 3.66 2.59 2.16; H18 4.71 2.75 2.42; C19 2.97 1.35 2.35; H20 3.47 0.45 2.70; C21 1.53 1.63 2.64; H22 1.37 1.58 3.73; Pt(s) 1.25 0.07 -0.08; Pt(s) -1.09 -1.66 0.21; Pt(s) -1.40 1.19 0.04; Pt(s) 0.81 2.87 0.10; Pt(s) 3.06 4.49 0.12; Pt(s) 3.49 1.64 0.19"}, "doubts": ["Some of these results are doubtful; see the notes after them."], "notes_on_the_results": {"doubts": ["It has a ring that lies on the slab, and holds its Pt by only one carbon, so it's well on the way to splitting.", "In DFT 2 of its 4 starts didn't stay whole, and the lowest of those became Pt(CH2)(CH3)2* + (Cp)*, so this minimum may be a high and short-lived one, whose energy is no guide to how strongly the face binds it."]}, "run_times": ["a search for a fragment's poses with the learned potential PET-MAD (98 atoms): 1,023 s on 16 vCPUs (Intel Xeon).", "relaxations with a learned potential, and not DFT (98 atoms): 30 s on one shared H100.", "rev-vdW-DF2 relaxation of a slab, 5 runs (76 to 98 atoms): 85 to 512 s each on 16 vCPUs (AMD EPYC, Intel Xeon).", "rev-vdW-DF2 single point on a slab, with a search for lower electronic states, 3 runs (76 to 98 atoms): 26 to 645 s each on 16 vCPUs (AMD EPYC, Intel Xeon).", "r²SCAN+rVV10 single point on a slab, with a search for lower electronic states, 2 runs (76 to 98 atoms): 201 to 915 s each on 16 vCPUs (AMD EPYC, Intel Xeon).", "optB88-vdW single point on a slab, with a search for lower electronic states, 2 runs (76 to 98 atoms): 106 to 155 s each on 16 vCPUs (AMD EPYC, Intel Xeon).", "RPBE single point on a slab, with a search for lower electronic states, 2 runs (76 to 98 atoms): 88 to 247 s each on 16 vCPUs (Intel Xeon).", "rev-vdW-DF2 force constants of an adsorbate by finite differences in the DFT code, 4 runs (98 atoms): 802 to 1,609 s each on 16 vCPUs (AMD EPYC, Intel Xeon)."]}